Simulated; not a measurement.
{"formula": "ZnSc2S4", "space_group": "Fd-3m", "property": "formation and cohesive energy", "units": {"formation energy": "eV per atom", "cohesive energy": "eV per atom"}, "notes": ["These energies are for 0 K, without zero-point motion, and without spin–orbit coupling unless their method names it.", "The starting structure is a calculated one from the Materials Project, with 14 atoms in the primitive cell.", "A method without structure_from relaxed the crystal itself. Its time sums all of its runs on this crystal, with any search of magnetic orders. A method with structure_from starts from that ground state, whose runs its time leaves out, and so does one with relaxed_again_from, which then relaxes the crystal by its own method. Runs on elements and free atoms, which many crystals share, are mostly left out too. Machines differ, so like runs' times can differ severalfold. K-points are counted before symmetry."], "calculated": {"the local density approximation": [{"method": "LDA", "program": "our DFT code", "notes": ["Its PAW files were made for PBE, and in tests two programs' LDA formation energies typically differed by 0.01 eV per atom, and by 0.02 in oxides."], "values": {"formation energy": -1.677}, "vCPU_hours": 0.046, "longest_run": "Our DFT code, LDA relaxation (14 atoms, 4×4×4 k-mesh, 5 steps): 7 s on 4 vCPUs (AMD EPYC)"}], "GGAs": [{"method": "BLYP", "program": "our DFT code", "values": {"formation energy": -1.689}, "vCPU_hours": 0.036, "longest_run": "Our DFT code, BLYP relaxation (14 atoms, 4×4×4 k-mesh, 5 steps): 7 s on 4 vCPUs (AMD EPYC)"}, {"method": "PBE", "program": "VASP 6.6.1", "values": {"formation energy": -1.604}}, {"method": "PBE", "program": "our DFT code", "values": {"formation energy": -1.61}, "vCPU_hours": 0.034, "longest_run": "Our DFT code, PBE single point (14 atoms, 3×3×3 k-mesh, spin-polarised): 7 s on 4 vCPUs (AMD EPYC)"}, {"method": "PBEsol", "program": "our DFT code", "values": {"formation energy": -1.637}, "vCPU_hours": 0.047, "longest_run": "Our DFT code, PBEsol relaxation (14 atoms, 4×4×4 k-mesh, 5 steps): 7 s on 4 vCPUs (AMD EPYC)"}, {"method": "PBEsol", "program": "VASP 6.6.1", "values": {"formation energy": -1.632}}, {"method": "revPBE", "program": "our DFT code", "values": {"formation energy": -1.549}, "vCPU_hours": 0.032, "longest_run": "Our DFT code, revPBE relaxation (14 atoms, 4×4×4 k-mesh, 5 steps): 6 s on 4 vCPUs (AMD EPYC)", "notes_on_the_results": {"notes": ["Its formation energy is from hcp Zn (space group P6_3/mmc), hcp Sc (space group P6_3/mmc, ferromagnetic in revPBE, unlike the real metal) and orthorhombic S₈ (space group Fddd)."]}}, {"method": "RPBE", "program": "our DFT code", "values": {"formation energy": -1.541}, "vCPU_hours": 0.036, "longest_run": "Our DFT code, RPBE relaxation (14 atoms, 4×4×4 k-mesh, 5 steps): 7 s on 4 vCPUs (AMD EPYC)", "notes_on_the_results": {"notes": ["Its formation energy is from hcp Zn (space group P6_3/mmc), hcp Sc (space group P6_3/mmc, ferromagnetic in RPBE, unlike the real metal) and orthorhombic S₈ (space group Fddd)."]}}], "GGAs with dispersion forces": [{"method": "BEEF-vdW", "program": "VASP 6.6.1", "values": {"formation energy": -1.642}, "notes_on_the_results": {"notes": ["Its formation energy is from hcp Zn (space group P6_3/mmc), hcp Sc (space group P6_3/mmc, ferromagnetic in BEEF-vdW, unlike the real metal) and orthorhombic S₈ (space group Fddd)."]}}, {"method": "optB86b-vdW", "program": "VASP 6.6.1", "values": {"formation energy": -1.698}}, {"method": "optB88-vdW", "program": "VASP 6.6.1", "values": {"formation energy": -1.749}}, {"method": "PBE+D3", "program": "our DFT code", "values": {"formation energy": -1.665}, "vCPU_hours": 0.034, "longest_run": "Our DFT code, PBE+D3 single point (14 atoms, 3×3×3 k-mesh, spin-polarised): 6 s on 4 vCPUs (AMD EPYC)"}, {"method": "rev-vdW-DF2", "program": "VASP 6.6.1", "values": {"formation energy": -1.697}}, {"method": "revPBE+D3", "program": "our DFT code", "values": {"formation energy": -1.685}, "vCPU_hours": 0.037, "longest_run": "Our DFT code, revPBE+D3 relaxation (14 atoms, 4×4×4 k-mesh, 5 steps): 7 s on 4 vCPUs (AMD EPYC)"}, {"method": "rVV10", "program": "VASP 6.6.1", "values": {"formation energy": -1.68}}, {"method": "vdW-DF-cx", "program": "VASP 6.6.1", "values": {"formation energy": -1.682}}, {"method": "vdW-DF2", "program": "VASP 6.6.1", "values": {"formation energy": -1.771}}, {"method": "vdW-DF3-opt2", "program": "VASP 6.6.1", "values": {"formation energy": -1.7}}], "meta-GGAs": [{"method": "LAK", "program": "VASP 6.6.1", "values": {"formation energy": -1.867}, "notes_on_the_results": {"notes": ["Its formation energy is from hcp Zn (space group P6_3/mmc), hcp Sc (space group P6_3/mmc, ferromagnetic in LAK, unlike the real metal) and orthorhombic S₈ (space group Fddd)."]}}, {"method": "MS2", "program": "VASP 6.6.1", "values": {"formation energy": -1.731}, "notes_on_the_results": {"notes": ["Its formation energy is from hcp Zn (space group P6_3/mmc), hcp Sc (space group P6_3/mmc, ferromagnetic in MS2, unlike the real metal) and orthorhombic S₈ (space group Fddd)."]}}, {"method": "revTPSS", "program": "VASP 6.6.1", "notes": ["In our tests this functional took one or more elements, which it isn't run on, to energies that seem too low by over 0.1 eV per atom. A compound could do the same."], "values": {"formation energy": -1.645}}, {"method": "r²SCAN", "program": "our DFT code", "values": {"formation energy": -1.847, "cohesive energy": 4.9}, "vCPU_hours": 0.052, "longest_run": "Our DFT code, r²SCAN single point with band energies (14 atoms, 5×5×5 k-mesh, bands at 32 k-points): 10 s on 4 vCPUs (AMD EPYC)", "notes_on_the_results": {"notes": ["Its formation energy is from hcp Zn (space group P6_3/mmc), hcp Sc (space group P6_3/mmc, ferromagnetic in r²SCAN, unlike the real metal; the moments lower it by about 40 meV per atom) and orthorhombic S₈ (space group Fddd)."]}}, {"method": "r²SCAN", "program": "VASP 6.6.1", "values": {"formation energy": -1.85, "cohesive energy": 4.88}, "notes_on_the_results": {"notes": ["Its formation energy is from hcp Zn (space group P6_3/mmc), hcp Sc (space group P6_3/mmc, ferromagnetic in r²SCAN, unlike the real metal; the moments lower it by about 40 meV per atom) and orthorhombic S₈ (space group Fddd)."]}}, {"method": "r²SCAN", "program": "ABINIT 10.8.3", "values": {"formation energy": -1.855}, "notes_on_the_results": {"notes": ["Its formation energy is from hcp Zn (space group P6_3/mmc), hcp Sc (space group P6_3/mmc, ferromagnetic in r²SCAN, unlike the real metal; the moments lower it by about 40 meV per atom) and orthorhombic S₈ (space group Fddd)."]}}, {"method": "r²SCAN+D3", "program": "our DFT code", "values": {"formation energy": -1.865}, "vCPU_hours": 0.043, "longest_run": "Our DFT code, r²SCAN+D3 single point with band energies (14 atoms, 5×5×5 k-mesh, bands at 32 k-points): 9 s on 4 vCPUs (AMD EPYC)", "notes_on_the_results": {"notes": ["Its formation energy is from hcp Zn (space group P6_3/mmc), hcp Sc (space group P6_3/mmc, ferromagnetic in r²SCAN+D3, unlike the real metal; the moments lower it by about 40 meV per atom) and orthorhombic S₈ (space group Fddd)."]}}, {"method": "r²SCAN+D4", "program": "our DFT code", "values": {"formation energy": -1.869}, "vCPU_hours": 0.04, "longest_run": "Our DFT code, r²SCAN+D4 single point (14 atoms, 3×3×3 k-mesh, spin-polarised): 8 s on 4 vCPUs (AMD EPYC)", "notes_on_the_results": {"notes": ["Its formation energy is from hcp Zn (space group P6_3/mmc), hcp Sc (space group P6_3/mmc, ferromagnetic in r²SCAN+D4, unlike the real metal; the moments lower it by about 40 meV per atom) and orthorhombic S₈ (space group Fddd)."]}}, {"method": "r²SCAN+rVV10", "program": "our DFT code", "values": {"formation energy": -1.858, "cohesive energy": 5.06}, "vCPU_hours": 0.057, "longest_run": "Our DFT code, r²SCAN+rVV10 single point with band energies (14 atoms, 5×5×5 k-mesh, bands at 32 k-points): 17 s on 4 vCPUs (Intel Xeon Platinum 8488C)", "notes_on_the_results": {"notes": ["Its formation energy is from hcp Zn (space group P6_3/mmc), hcp Sc (space group P6_3/mmc, ferromagnetic in r²SCAN+rVV10, unlike the real metal; the moments lower it by about 40 meV per atom) and orthorhombic S₈ (space group Fddd)."]}}, {"method": "SCAN", "program": "VASP 6.6.1", "values": {"formation energy": -1.846}, "notes_on_the_results": {"notes": ["Its formation energy is from hcp Zn (space group P6_3/mmc), hcp Sc (space group P6_3/mmc, ferromagnetic in SCAN, unlike the real metal) and orthorhombic S₈ (space group Fddd)."]}}], "hybrid functionals": [{"method": "B3LYP", "program": "our DFT code", "values": {"formation energy": -1.886}, "vCPU_hours": 0.29, "longest_run": "Our DFT code, B3LYP relaxation (14 atoms, 3×3×3 k-mesh, 5 steps): 32 s on 16 vCPUs (AMD EPYC)", "notes_on_the_results": {"notes": ["Its formation energy is from hcp Zn (space group P6_3/mmc), hcp Sc (space group P6_3/mmc, ferromagnetic in the lowest state that our search found in B3LYP, unlike the real metal) and orthorhombic S₈ (space group Fddd)."]}}, {"method": "HSE06", "program": "our DFT code", "values": {"formation energy": -1.814}, "vCPU_hours": 0.27, "longest_run": "Our DFT code, HSE06 relaxation (14 atoms, 3×3×3 k-mesh, 5 steps): 28 s on 16 vCPUs (Intel Xeon)", "notes_on_the_results": {"notes": ["Its formation energy is from hcp Zn (space group P6_3/mmc), hcp Sc (space group P6_3/mmc, ferromagnetic in the lowest state that our search found in HSE06, unlike the real metal; the moments lower it by about 60 meV per atom) and orthorhombic S₈ (space group Fddd)."]}}, {"method": "HSE06", "program": "VASP 6.6.1", "values": {"formation energy": -1.803}, "notes_on_the_results": {"notes": ["Its formation energy is from hcp Zn (space group P6_3/mmc), hcp Sc (space group P6_3/mmc, ferromagnetic in the lowest state that our search found in HSE06, unlike the real metal; the moments lower it by about 60 meV per atom) and orthorhombic S₈ (space group Fddd)."]}}, {"method": "HSE06+D3", "program": "our DFT code", "values": {"formation energy": -1.867}, "vCPU_hours": 0.23, "longest_run": "Our DFT code, HSE06+D3 relaxation (14 atoms, 3×3×3 k-mesh, 4 steps): 21 s on 16 vCPUs (AMD EPYC)", "notes_on_the_results": {"notes": ["Its formation energy is from hcp Zn (space group P6_3/mmc), hcp Sc (space group P6_3/mmc, ferromagnetic in the lowest state that our search found in HSE06+D3, unlike the real metal; the moments lower it by about 60 meV per atom) and orthorhombic S₈ (space group Fddd)."]}}, {"method": "HSEsol", "program": "our DFT code", "values": {"formation energy": -1.843}, "vCPU_hours": 0.39, "longest_run": "Our DFT code, HSEsol relaxation (14 atoms, 3×3×3 k-mesh, 4 steps): 48 s on 16 vCPUs (AMD EPYC)", "notes_on_the_results": {"notes": ["Its formation energy is from hcp Zn (space group P6_3/mmc), hcp Sc (space group P6_3/mmc, ferromagnetic in the lowest state that our search found in HSEsol, unlike the real metal) and orthorhombic S₈ (space group Fddd)."]}}, {"method": "PBE0", "program": "our DFT code", "values": {"formation energy": -1.824}, "vCPU_hours": 0.53, "longest_run": "Our DFT code, PBE0 relaxation (14 atoms, 3×3×3 k-mesh, 5 steps): 84 s on 16 vCPUs (Intel Xeon)", "notes_on_the_results": {"notes": ["Its formation energy is from hcp Zn (space group P6_3/mmc), hcp Sc (space group P6_3/mmc, ferromagnetic in the lowest state that our search found in PBE0, unlike the real metal) and orthorhombic S₈ (space group Fddd)."]}}, {"method": "r²SCAN0", "program": "our DFT code", "values": {"formation energy": -1.967}, "vCPU_hours": 0.23, "longest_run": "Our DFT code, r²SCAN0 relaxation (14 atoms, 3×3×3 k-mesh, 3 steps): 24 s on 16 vCPUs (AMD EPYC)", "notes_on_the_results": {"notes": ["Its formation energy is from hcp Zn (space group P6_3/mmc), hcp Sc (space group P6_3/mmc, ferromagnetic in the lowest state that our search found in r²SCAN0, unlike the real metal) and orthorhombic S₈ (space group Fddd)."]}}, {"method": "r²SCANh", "program": "our DFT code", "values": {"formation energy": -1.898}, "vCPU_hours": 0.26, "longest_run": "Our DFT code, r²SCANh relaxation (14 atoms, 3×3×3 k-mesh, 3 steps): 25 s on 16 vCPUs (AMD EPYC)", "notes_on_the_results": {"notes": ["Its formation energy is from hcp Zn (space group P6_3/mmc), hcp Sc (space group P6_3/mmc, ferromagnetic in the lowest state that our search found in r²SCANh, unlike the real metal; the moments lower it by about 75 meV per atom) and orthorhombic S₈ (space group Fddd)."]}}]}, "without_a_value": [{"methods": ["AM05 in VASP"], "why": "It ran, and gave no value of this that we count. Its report says: Elemental S couldn't be calculated in AM05, so there is no formation energy."}, {"methods": ["r²SCAN-L in VASP"], "why": "Our set-up doesn't run it."}, {"methods": ["OFR2 in VASP"], "why": "Our set-up doesn't run it."}]}